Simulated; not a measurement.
{"formula": "Ta2S3", "space_group": "P6_322", "property": "electric field gradients and quadrupole couplings", "method": {"name": "r²SCAN", "program": "dft", "known_error": "In our tests on 74 crystals, none a known magnet or with a U, 83 quadrupole couplings lay typically 10% from the measured ones, but small ones can be far off, and in four salts with nearly degenerate d orbitals Fe's Mössbauer splittings were mostly 1.6 to 3 times too large."}, "notes": ["The gradients are for atoms at rest. Vzz is the tensor's principal value of largest size. A coupling is the size of eQVzz/h, for the isotope's tabulated quadrupole moment Q (Stone, IAEA, INDC(NDS)-0833, 2021). A site's number counts its element's sites in the structure's order.", "Spin–orbit coupling is left out, which can move the gradients at and beside Ta. In our tests it moved some heavy elements' by next to nothing, and Bi's in Bi₂Se₃ by over half.", "The gradients are those of the magnetic state, whose order, uneven filling of the orbitals or slight distortion can give a site a gradient or an asymmetry that the structure's symmetry forbids. Where it makes a site's atoms differ, the largest is given. An NQR line leaves out the hyperfine field of that order, which would split it.", "The remaining notes are on the crystal's structure and ground state.", "The magnetic orders were compared without spin–orbit coupling, which is strong on Ta, and can change which is lowest.", "r²SCAN can choose the wrong magnetic order, or give one to a crystal that really has none."], "caution": "The crystal's structure or ground state is in some doubt; see the notes after the results.", "values": {"sites": {"Ta1": {"Vzz_1e21_V_per_m2": -7.8, "asymmetry": 0.0, "isotope": "181Ta", "quadrupole_coupling_size_MHz": 598, "highest_NQR_line_MHz": 128}, "Ta2": {"Vzz_1e21_V_per_m2": -4.89, "asymmetry": 0.0, "isotope": "181Ta", "quadrupole_coupling_size_MHz": 375, "highest_NQR_line_MHz": 80.3}, "Ta3": {"Vzz_1e21_V_per_m2": -8.46, "asymmetry": 0.0, "isotope": "181Ta", "quadrupole_coupling_size_MHz": 648, "highest_NQR_line_MHz": 139}, "S": {"Vzz_1e21_V_per_m2": 2.01, "asymmetry": 0.38, "Vzz_axis": "at 63° to its shortest bond (to Ta)", "isotope": "33S", "quadrupole_coupling_size_MHz": 3.38, "highest_NQR_line_MHz": 1.73}}}, "structure": {"cell": {"a": 5.763, "c": 12.631}, "sites": [["Ta", "2a", 0, 0, 0], ["Ta", "2c", "1/3", "2/3", 0.25], ["Ta", "4f", "1/3", "2/3", 0.5024], ["S", "12i", -0.0014, 0.3316, 0.8754]], "relaxed_in": "r²SCAN", "starting_structure": "a guess, made by putting other elements into another crystal's structure, and relaxing or resizing it with learned potentials"}, "ground_state": {"method": "r²SCAN", "program": "dft", "energy_above_hull_meV_per_atom": 0, "magnetic_order": "antiferromagnetic"}, "notes_on_the_results": {"notes": ["By Löwdin's projections, S's p orbital along the axis of Vzz holds 1.46 electrons, and the two across it 1.52 each on average. These counts move charge from anions to cations, so they compare only between sites with like neighbours, and to about 0.03 electron. In our tests an imbalance of under 0.2 electron followed the gradient poorly.", "The remaining notes are on the crystal's structure and ground state.", "Calculated moments can open a gap as narrow as this crystal's in one that is really a metal, as r²SCAN's do in TaSe₂, though a real gap may also be wider."]}, "run_times": {"this_property": ["r²SCAN single point with electric field gradients (20 atoms, 147 k-points, spin-polarised): 29 s on 16 vCPUs (AMD EPYC).", "r²SCAN single point (20 atoms, 147 k-points, spin-polarised): 31 s on 16 vCPUs (AMD EPYC).", "Together these used 16 vCPU-minutes."]}}